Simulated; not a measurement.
{"formula": "Y4SnTe2Se", "space_group": "P2/m", "property": "Mössbauer parameters", "of": {"nucleus": "119Sn"}, "method": {"name": "r²SCAN+rVV10", "program": "dft", "known_error": "In our tests its isomer shifts missed 27 measured ones by 0.12 mm/s on average, and its splittings were typically a quarter off, and too large for tin(II)."}, "notes": ["The parameters are for atoms at rest. Velocities are for the γ ray of 23.87 keV. The splitting has the sign of eQVzz, for the excited level's tabulated quadrupole moment Q of −132 mb (Stone, IAEA, INDC(NDS)-0833, 2021).", "The isomer shift is against CaSnO₃ or SnO₂, from the density at the nucleus by a straight line that is fitted to the measured shifts of 27 sites. How well it ranks similar crystals hasn't been tested.", "Spin–orbit coupling is left out, which can move the gradients at and beside Sn and Te. In our tests it moved some heavy elements' by next to nothing, and Bi's in Bi₂Se₃ by over half."], "structure": {"cell": {"a": 7.381, "b": 4.288, "c": 7.499, "beta": 109.28}, "sites": [["Y", "2m", 0.2616, 0, 0.7729], ["Y", "2n", 0.2471, 0.5, 0.2328], ["Sn", "1a", 0, 0, 0], ["Te", "1f", 0, 0.5, 0.5], ["Te", "1g", 0.5, 0, 0.5], ["Se", "1e", 0.5, 0.5, 0]], "relaxed_in": "r²SCAN+rVV10", "starting_structure": "a calculated one from the Alexandria database"}, "values": {"sites": {"Sn": {"isomer_shift_mm_per_s": 1.86, "quadrupole_splitting_mm_per_s": -0.07, "Vzz_1e21_V_per_m2": 0.81, "asymmetry": 0.7, "Vzz_axis": "at 89° to its shortest bond (to Y)"}}}, "ground_state": {"method": "r²SCAN+rVV10", "program": "dft", "energy_above_hull_meV_per_atom": 19, "magnetic_order": "none"}, "notes_on_the_results": {"notes": ["At Sn, a coarser mesh of k-points changes the quadrupole splitting by 0.01 mm/s.", "By Löwdin's projections, Sn's valence shell holds 1.35 s and 3.41 p electrons, of which the p orbital along the axis of Vzz holds 1.15 electrons, and the two across it 1.13 each on average. These counts move charge from anions to cations, so they compare only between sites with like neighbours, and to about 0.03 electron. In our tests an imbalance of under 0.2 electron followed the gradient poorly. In a few test crystals an s electron was worth about +3.6 mm/s of shift, and a p electron −0.4."]}, "run_times": {"this_property": ["r²SCAN+rVV10 single point with electric field gradients, 2 runs (8 atoms): 24 s (864 k-points) and 47 s (1,760 k-points) on 16 vCPUs (AMD EPYC).", "r²SCAN+rVV10 single point (8 atoms, 384 k-points): 24 s on 16 vCPUs (AMD EPYC).", "Together these used 25 vCPU-minutes."]}}